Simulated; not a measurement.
{"material": "amorphous Si₇₆Y₁₃Al₁₁ oxide", "family": "silicate glasses and oxynitrides", "design": {"base": "Si", "second": "Al", "second_percent": 11, "third": "Y", "third_percent": 13, "fourth": null, "fourth_percent": 0, "nitrogen": 0}, "nominal_atomic_percent": {"Al": 3.82, "O": 65.28, "Si": 26.39, "Y": 4.51}, "method": "One cell of this glass, which learned potentials quenched from the melt and DFT then relaxed. One cell's values scatter about the glass's. Springs kept the hot anions from pairing. So fast a quench leaves more disorder than a real glass has, and the composition may really crystallise or unmix. VASP then calculated the cells in r²SCAN+rVV10 at one k-point, without spin. A cell counts as relaxed if no force is over 0.15 eV/Å. A learned potential proposes how the ions follow a strain or a field, and directions in which it slides are pinned. That can leave one cell's modulus a fifth too high. The moduli are Voigt's averages, an upper bound. Neighbours are counted within 1.32 times the cation's usual distance to its three nearest anions, and their means are over the cations. The mean bond length averages each kind of bond's median. The formation energy is from the elements' crystals and molecules, whose runs had their own cutoff and k-meshes, with no correction. The electrons' responses are plain r²SCAN's. The spectrum is of independent electrons on a finer mesh, with the empty bands raised by HSE06's shift. Tauc's line is fitted where α is 30,000 to 200,000 per cm, and no gap is given where it ends well below the cells' lowest transitions. The index is at 633 nm, from ε∞ in a finite field, with that spectrum's dispersion.", "check_against_measurements": {"summary": "Against measurements on dense films and bulk glasses of oxides and oxynitrides, this method's mean error, and its root-mean-square error in a change, were: density 1% low and 5% (45 cases); Young's modulus 18% low and 21% (29 cases); index 1% high and 3% (34 cases); dielectric constant κ 3% low and 37% (76 cases); Tauc gap 13% low and 23% (31 cases, and 1 with no value). Over amorphous materials of all sorts, they were 1% high and 2% for 50 bond lengths, and 1% high and 13% for 53 coordination numbers. No formation energy or thermal conductivity was compared.", "properties": {"density": {"bar": "met", "least_change_taken_as_resolved": "12%"}, "Young's modulus": {"bar": "missed, with an error in a change of 21% (23% among films), against a bar of 11% and 64% for predicting no change", "least_change_taken_as_resolved": "26%"}, "refractive index": {"bar": "missed, with an error in a change of 4.1% among films, against a bar of 3.5% and 19% for predicting no change", "least_change_taken_as_resolved": "7%"}, "dielectric constant κ": {"bar": "missed, with an error in a change of 37% (45% among films), against a bar of 15% and 90% for predicting no change", "least_change_taken_as_resolved": "45%"}, "Tauc gap": {"bar": "missed, with an error in a change of 23%, against a bar of 9% and 39% for predicting no change", "least_change_taken_as_resolved": "26%"}, "mean bond length": {"bar": "missed, with an error in a change of 2.7% among films, against a bar of 2% and 22% for predicting no change", "least_change_taken_as_resolved": "4%"}, "mean coordination number": {"bar": "missed, with an error in a change of 13% (15% among films), against a bar of 10% and 69% for predicting no change", "least_change_taken_as_resolved": "17%"}}}, "atoms_in_the_cell": {"Al": 4, "O": 64, "Si": 26, "Y": 4}, "density_g_per_cm3": 2.741, "youngs_modulus_gpa": 91.82, "mean_coordination": 4.206, "mean_bond_length_angstrom": 1.744, "formation_energy_ev_per_atom": -3.083, "bulk_modulus_gpa": 60.93, "shear_modulus_gpa": 36.762, "failures": [], "structure_from_the_learned_potential": {"cubic_cell_side_angstrom": 11.055, "positions_angstrom": {"Al": [[5.712, 4.067, 8.87], [2.923, 4.86, 10.22], [4.404, 2.799, 0.594], [2.004, 8.888, 10.371]], "O": [[8.622, 10.611, 9.857], [4.487, 3.923, 10.289], [8.081, 5.546, 10.592], [0.843, 4.818, 7.614], [9.375, 9.9, 5.38], [0.302, 1.839, 1.096], [9.196, 2.507, 2.609], [5.639, 9.872, 10.301], [9.933, 4.307, 9.252], [6.482, 0.826, 8.943], [1.563, 10.55, 10.843], [0.635, 8.877, 6.12], [4.977, 8.753, 4.306], [7.04, 7.955, 6.347], [5.129, 3.455, 7.369], [8.905, 1.221, 7.852], [3.088, 9.404, 6.891], [5.035, 0.053, 6.431], [7.74, 7.544, 2.945], [9.819, 5.866, 2.66], [2.711, 0.372, 5.301], [2.943, 10.007, 2.953], [10.116, 8.597, 2.236], [1.551, 3.722, 9.881], [2.918, 0.73, 8.007], [2.119, 6.955, 6.676], [6.8, 2.095, 3.85], [7.268, 3.395, 9.385], [9.078, 2.943, 0.122], [4.464, 1.253, 10.723], [0.262, 2.187, 8.478], [7.625, 9.983, 7.562], [1.354, 8.108, 0.833], [6.08, 7.272, 10.987], [10.971, 4.868, 4.779], [3.64, 8.403, 10.75], [2.673, 2.722, 0.855], [9.74, 7.495, 4.654], [9.438, 0.359, 1.096], [3.09, 5.663, 8.717], [6.087, 5.761, 8.807], [11.045, 11.024, 3.643], [5.511, 5.254, 5.413], [7.228, 10.151, 3.392], [6.901, 0.675, 0.474], [8.962, 1.27, 4.858], [4.471, 2.997, 4.751], [3.048, 4.569, 6.231], [10.042, 3.176, 6.557], [8.489, 3.931, 4.606], [3.427, 7.49, 2.421], [5.164, 3.059, 2.094], [7.834, 9.275, 0.943], [7.721, 7.767, 9.073], [10.996, 0.713, 6.272], [2.069, 1.495, 3.016], [0.791, 3.875, 2.536], [2.569, 5.73, 0.61], [4.594, 0.824, 3.398], [5.419, 8.923, 1.774], [9.523, 8.133, 7.272], [1.246, 6.377, 2.878], [1.462, 8.536, 8.765], [8.853, 5.58, 6.431]], "Si": [[1.513, 2.569, 1.948], [4.111, 8.799, 3.004], [9.453, 7.425, 3.029], [5.244, 2.325, 3.517], [2.321, 5.503, 7.322], [7.909, 0.186, 8.542], [8.174, 10.725, 0.344], [10.153, 8.544, 5.848], [9.672, 4.462, 5.685], [5.149, 8.565, 0.059], [7.098, 8.988, 2.362], [8.544, 4.051, 10.077], [1.826, 8.454, 7.196], [9.729, 1.985, 1.208], [10.187, 0.191, 4.938], [0.35, 3.853, 8.801], [5.783, 0.426, 10.346], [8.339, 2.444, 3.964], [10.299, 1.769, 7.254], [6.996, 6.532, 9.847], [7.967, 8.351, 7.614], [2.141, 6.89, 1.61], [0.188, 5.22, 3.225], [4.582, 4.078, 5.988], [3.469, 10.988, 6.717], [3.061, 0.44, 3.755]], "Y": [[0.494, 10.092, 1.787], [6.441, 9.978, 5.413], [2.142, 1.34, 9.827], [7.281, 6.18, 5.112]]}}, "structure_relaxed_by_dft": {"cubic_cell_side_angstrom": 11.035, "positions_angstrom": {"Al": [[5.695, 4.05, 8.85], [2.917, 4.849, 10.203], [4.404, 2.792, 0.589], [1.984, 8.868, 10.346]], "O": [[8.626, 10.61, 9.841], [4.476, 3.908, 10.26], [8.051, 5.521, 10.606], [0.837, 4.808, 7.597], [9.354, 9.881, 5.358], [0.311, 1.832, 1.093], [9.193, 2.524, 2.603], [5.623, 9.846, 10.272], [9.901, 4.313, 9.232], [6.464, 0.827, 8.929], [1.554, 10.532, 10.82], [0.635, 8.864, 6.091], [4.993, 8.728, 4.294], [7.031, 7.935, 6.337], [5.116, 3.431, 7.351], [8.879, 1.234, 7.83], [3.089, 9.387, 6.876], [5.041, 0.06, 6.42], [7.715, 7.533, 2.932], [9.796, 5.853, 2.647], [2.711, 0.375, 5.294], [2.942, 9.987, 2.947], [10.09, 8.591, 2.232], [1.534, 3.73, 9.878], [2.912, 0.728, 8.001], [2.114, 6.941, 6.653], [6.796, 2.098, 3.847], [7.247, 3.379, 9.366], [9.066, 2.914, 0.105], [4.446, 1.242, 10.713], [0.254, 2.185, 8.479], [7.618, 9.962, 7.555], [1.349, 8.093, 0.833], [6.059, 7.248, 10.984], [10.954, 4.876, 4.784], [3.618, 8.383, 10.726], [2.676, 2.731, 0.858], [9.71, 7.473, 4.641], [9.423, 0.352, 1.115], [3.083, 5.646, 8.696], [6.07, 5.744, 8.8], [0.014, 11.021, 3.638], [5.508, 5.216, 5.392], [7.222, 10.151, 3.372], [6.887, 0.67, 0.478], [8.961, 1.277, 4.848], [4.451, 2.971, 4.732], [3.037, 4.548, 6.212], [10.035, 3.176, 6.547], [8.483, 3.939, 4.601], [3.432, 7.47, 2.418], [5.17, 3.066, 2.082], [7.813, 9.249, 0.927], [7.707, 7.745, 9.07], [10.982, 0.7, 6.275], [2.073, 1.501, 3.016], [0.783, 3.868, 2.541], [2.568, 5.714, 0.616], [4.596, 0.814, 3.374], [5.402, 8.92, 1.764], [9.513, 8.12, 7.263], [1.248, 6.369, 2.884], [1.44, 8.517, 8.738], [8.823, 5.583, 6.435]], "Si": [[1.514, 2.57, 1.949], [4.112, 8.782, 2.998], [9.424, 7.413, 3.013], [5.243, 2.315, 3.5], [2.314, 5.49, 7.3], [7.894, 0.194, 8.526], [8.165, 10.703, 0.348], [10.131, 8.524, 5.832], [9.655, 4.469, 5.692], [5.129, 8.545, 0.055], [7.08, 8.979, 2.351], [8.521, 4.036, 10.062], [1.821, 8.442, 7.17], [9.718, 1.979, 1.208], [10.178, 0.192, 4.931], [0.339, 3.853, 8.791], [5.768, 0.42, 10.329], [8.335, 2.452, 3.958], [10.28, 1.767, 7.243], [6.979, 6.512, 9.844], [7.954, 8.329, 7.61], [2.14, 6.88, 1.61], [0.184, 5.216, 3.227], [4.568, 4.048, 5.968], [3.472, 10.971, 6.708], [3.06, 0.439, 3.747]], "Y": [[0.489, 10.081, 1.781], [6.449, 9.968, 5.403], [2.129, 1.339, 9.816], [7.256, 6.172, 5.087]]}}, "run_times": ["melt and quench on the learned potential PET-MAD-S 1.6 (with VASP's single points, to correct its pressure), 6 runs (98 atoms): 6,887 to 7,353 s each on 4 vCPUs (AMD EPYC).", "r²SCAN+rVV10 relaxation in VASP, 6 runs (98 atoms): 366 to 889 s each on 16 vCPUs (AMD EPYC).", "r²SCAN response to a field in VASP, 4 runs (98 atoms): 1,442 to 2,403 s each on 16 vCPUs (AMD EPYC).", "r²SCAN+rVV10 force constants in VASP, 4 runs (98 atoms): 547 to 620 s each on 16 vCPUs (AMD EPYC, Intel Xeon).", "r²SCAN+rVV10 elastic constants in VASP, 6 runs (98 atoms): 605 to 1,158 s each on 16 vCPUs (AMD EPYC, Intel Xeon).", "HSE06 levels in VASP, 4 runs (98 atoms): 121 to 241 s each on 16 vCPUs (AMD EPYC).", "r²SCAN optical spectrum in VASP, 4 runs (98 atoms): 551 to 676 s each on 16 vCPUs (AMD EPYC).", "r²SCAN response to a field in VASP (again, by damped steps, as the Born charges had missed their sum rule) (98 atoms): 1,093 s on 16 vCPUs (Intel Xeon)."]}